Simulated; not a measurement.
{"film": "amorphous In₂O₃", "defect": "an oxygen vacancy", "method": "Plane-wave PAW DFT in VASP 6.6.1, with the potentials In_d, Ga_d_GW, Zn, O and H, at 450 eV, in a periodic amorphous cell of about 72 metal atoms, made self-consistent at the one k-point (¼, ¼, ¼). Each run begins with a rough one in PBEsol, which in a charged cell gives a BRMIX warning, as it starts from neutral atoms. Every run is a single point at a structure that r²SCAN relaxed in our DFT code, in a cell that a learned potential had quenched. A defect's structure is a minimum from a search about one site. It needn't be the lowest there, nor its charge the stable one. The cell has one defect for about 100 O, and a uniform background cancels any charge. Its O are matched to the perfect film's by the least movement, which also names any vacant site, and a distance from the defect is from the nearest of that site and its H. The O K edge is the absorption of X-rays by one O's 1s electron, in the dipole approximation, as the mean of three polarisations. The cell is made self-consistent, without spin, with a whole 1s electron or half of one taken from that O and from the cell, in the meta-GGA r²SCAN or LAK. With that density held, the empty levels are found at four special k-points. A line's energy is its level, plus the cost in total energy of the whole hole in the same functional, plus one constant for each method, which puts crystalline ZnO's highest peak at 537.6 eV, the median of seven published spectra, which span 1.1 eV. Lines are Gaussians, 1 eV wide at half height, and there are no vibrations or excitations of a second electron. Everything is for 528 to 548 eV. The edge is where the cross-section first reaches 0.25 Mb, the mean energy is weighted by it, and a peak is a maximum that stands out by 3% of the highest. An initial-state shift is the depth of r²SCAN's 1s level with no hole, less the mean in the perfect cell. For that, the levels of the half of the atoms that lie furthest from the defect are aligned with the perfect cell's. The O is the hydroxyl's, or at a vacancy the one within 4 Å whose level the vacancy changes most, up or down. It's compared with the O at the same site of the perfect film. A film's spectrum would be the mean over all its O. The initial-state shifts aren't corrected for the charged defect's periodic images or background. In, Ga and Zn count as bonded to O within 2.65, 2.35 and 2.5 Å, and to H within 2.45, 2.2 and 2.25, and H to O within 1.3.", "film's_making": "The film is modelled by 7 cubic, periodic and stoichiometric cells of 180 atoms, with no surface and no hydrogen of their own. A learned potential cooled each from a melt, at 30 K/ps from 1,900 to 700 K, at no pressure. Most compositions were cooled more slowly, but those like this one then tend to crystallise. 5 more of this film's cells were dropped for beginning to crystallise. r²SCAN relaxed the cells to zero pressure, though a cube keeps a shear stress of about 1 GPa, and aged them: it put a vacancy (neutral, and +2) or a proton at each O, or a hydride beside each metal atom, relaxed, undid that and relaxed again, and kept any form that was over 0.04 eV lower with no O–O or metal–metal bond. A wider search can still find lower ones. A sputtered or ALD film isn't made so, and its structure may differ.", "known_errors": "At three sites in r²SCAN with a whole hole, a 3×3×3 mesh in place of the four k-points changed the cross-section by 1% on average, and moved the edge and peaks by at most 0.1 eV, though a faint peak can come or go. No larger cell was tried, and no second code has repeated a spectrum.", "lab_check": "Six measured peaks of crystalline β-Ga₂O₃, In₂O₃ and Mg(OH)₂ were compared with our nearest ones. On the scale that we had fixed beforehand, from the highest peaks of ZnO and MgO, r²SCAN's with a whole hole were 1.0 eV off on average, or 30% of the peaks' spacing, which misses our bar of 15%. That matched different peaks of MgO, so after seeing the spectra we set the scale here on ZnO alone. On it the miss is 0.5 eV (15%) with a whole hole in either functional, which is no fresh test. Half a hole does as well on the oxides, but gives no separate first peak in the hydroxide. The heights weren't checked, and we found no measured spectrum of a film like these or of a defect.", "series": "O K edges: oxygen vacancies in amorphous In₂O₃", "cell": {"name": "cell 2, site 152", "atoms_with_no_defect": "In72 O108", "side_Å": 13.55, "film's_density_g/cm³": 6.77}, "charge": "+2", "metals_about_the_vacant_site_in_the_perfect_film": "In4", "atoms_within_4_Å_of_the_defect_or_described_below,_by_their_numbers_in_this_cell,_xyz_in_Å": "the vacant site: 0.00 0.00 0.00; O 112: -2.02 -0.35 0.56; In 3: 0.60 -2.08 0.37; In 18: -1.34 1.07 1.87; O 82: 0.63 1.60 1.98; O 113: 2.05 -1.55 -1.06; In 55: -1.45 -0.79 -2.33; In 42: 1.69 2.41 0.21; O 111: -0.83 -2.67 -1.55; O 151: -0.81 -2.57 1.74; O 125: 2.27 -1.57 1.64; O 169: 0.40 -0.33 -3.20; O 109: -0.28 3.25 -0.07; O 91: -2.18 1.12 -2.15; O 142: 1.99 1.93 -1.80; In 4: 2.41 -0.03 -2.65; In 61: 3.60 -0.64 0.27; O 115: 3.40 1.38 0.77; In 33: -3.71 0.25 -0.56; In 35: -2.75 -1.82 2.03; In 0: -1.96 3.13 -1.45", "O": "atom 112", "is": "the most changed O within 4 Å", "neighbours_(and_how_many_O_each_metal_has)": "In at 2.05 Å (4 O), In at 2.12 Å (6 O), In at 2.20 Å (5 O)", "from_the_defect_Å": 2.12, "in_the_perfect_film": "In at 2.02 Å (5 O), In at 2.03 Å (6 O), In at 2.06 Å (5 O)", "moved_from_there_Å": 0.65, "initial-state_shift_in_r²SCAN_eV": 0.7, "of_which_the_change_from_the_perfect_film_eV": 0.79, "absorption_in_the_perfect_film": {"cross-section_in_Mb_at_every_0.5_eV_from_528_eV": {"r²SCAN, whole hole": "0.00 0.00 0.00 0.00 0.01 0.04 0.12 0.26 0.50 0.79 0.92 0.86 0.70 0.59 0.51 0.45 0.49 0.55 0.58 0.60 0.63 0.63 0.68 0.74 0.75 0.70 0.61 0.53 0.49 0.49 0.47 0.39 0.34 0.34 0.39 0.41 0.36 0.29 0.26 0.28 0.31", "r²SCAN, half a hole": "0.00 0.00 0.00 0.01 0.04 0.09 0.17 0.30 0.48 0.75 0.98 0.92 0.78 0.73 0.63 0.54 0.56 0.59 0.63 0.68 0.66 0.67 0.75 0.85 0.92 0.89 0.78 0.68 0.66 0.64 0.55 0.45 0.40 0.43 0.48 0.46 0.39 0.34 0.33 0.35 0.35", "LAK, whole hole": "0.00 0.00 0.00 0.00 0.02 0.05 0.13 0.28 0.53 0.79 0.87 0.80 0.66 0.56 0.50 0.45 0.47 0.53 0.57 0.60 0.61 0.61 0.66 0.72 0.72 0.67 0.58 0.51 0.47 0.46 0.46 0.39 0.34 0.34 0.38 0.41 0.35 0.28 0.26 0.28 0.31"}, "peaks_in_eV_(and_Mb)": {"r²SCAN, whole hole": "533.0 (0.92), 539.7 (0.75), 545.4 (0.42)", "r²SCAN, half a hole": "533.1 (0.99), 540.1 (0.93), 545.1 (0.49)", "LAK, whole hole": "532.9 (0.88), 539.7 (0.73), 545.4 (0.41)"}, "edge_eV": {"r²SCAN, whole hole": 531.46, "r²SCAN, half a hole": 531.33, "LAK, whole hole": 531.41}, "mean_energy_eV": {"r²SCAN, whole hole": 538.6, "r²SCAN, half a hole": 538.77, "LAK, whole hole": 538.58}}, "absorption_with_the_defect": {"cross-section_in_Mb_at_every_0.5_eV_from_528_eV": {"r²SCAN, whole hole": "0.00 0.00 0.00 0.00 0.02 0.07 0.18 0.42 0.76 1.03 1.08 0.98 0.88 0.69 0.46 0.37 0.36 0.45 0.59 0.67 0.69 0.66 0.60 0.57 0.55 0.50 0.46 0.40 0.36 0.33 0.31 0.31 0.32 0.36 0.36 0.35 0.39 0.43 0.42 0.39 0.40", "r²SCAN, half a hole": "0.00 0.00 0.00 0.01 0.04 0.11 0.26 0.49 0.73 1.00 1.23 1.22 1.06 0.84 0.61 0.45 0.44 0.57 0.70 0.77 0.80 0.76 0.75 0.74 0.69 0.64 0.58 0.51 0.45 0.39 0.36 0.36 0.38 0.39 0.38 0.41 0.45 0.45 0.43 0.43 0.45", "LAK, whole hole": "0.00 0.00 0.00 0.00 0.03 0.10 0.21 0.48 0.82 1.01 1.00 0.90 0.81 0.67 0.45 0.35 0.35 0.43 0.57 0.65 0.67 0.63 0.58 0.57 0.55 0.50 0.43 0.38 0.35 0.33 0.32 0.31 0.33 0.36 0.36 0.35 0.38 0.42 0.40 0.38 0.39"}, "peaks_in_eV_(and_Mb)": {"r²SCAN, whole hole": "532.8 (1.09), 538.0 (0.69), 546.6 (0.43)", "r²SCAN, half a hole": "533.2 (1.26), 537.9 (0.80)", "LAK, whole hole": "532.7 (1.03), 537.9 (0.67), 546.5 (0.42)"}, "edge_eV": {"r²SCAN, whole hole": 531.18, "r²SCAN, half a hole": 530.97, "LAK, whole hole": 531.1}, "mean_energy_eV": {"r²SCAN, whole hole": 538.2, "r²SCAN, half a hole": 538.18, "LAK, whole hole": 538.17}}, "change_from_the_perfect_film_eV": {"edge": {"r²SCAN, whole hole": -0.28, "r²SCAN, half a hole": -0.36, "LAK, whole hole": -0.31}, "mean energy": {"r²SCAN, whole hole": -0.4, "r²SCAN, half a hole": -0.59, "LAK, whole hole": -0.41}}, "run_times": ["r²SCAN ground state, with core levels and field gradients, in VASP, 2 runs (179 to 180 atoms): 587 to 877 s each on 16 vCPUs (AMD EPYC, Intel Xeon).", "r²SCAN single point with a core hole, and its absorption at that density, in VASP, 2 runs (179 to 180 atoms): 2,292 to 2,364 s each on 16 vCPUs (AMD EPYC).", "r²SCAN single point with half a core hole, and its absorption at that density, in VASP, 2 runs (179 to 180 atoms): 2,224 to 2,733 s each on 16 vCPUs (Intel Xeon).", "LAK single point with a core hole, and its absorption at that density, in VASP, 2 runs (179 to 180 atoms): 2,297 to 2,650 s each on 16 vCPUs (AMD EPYC).", "LAK ground state, with core levels and field gradients, in VASP, 2 runs (179 to 180 atoms): 656 to 774 s each on 16 vCPUs (AMD EPYC, Intel Xeon)."]}